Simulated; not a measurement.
{"formula": "GeSiSe3", "space_group": "C2/m", "property": "point defect", "of": {"defect": "N on Se's site", "site": ["Se", "4i", 0.1478, 0, 0.5868]}, "method": {"name": "r²SCAN+rVV10 supercell at one k-point, searched from several starting structures in PBEsol, corrected for its size, and set against HSE06's band edges", "program": "VASP 6.6.1, with our DFT code for the band edges and the permittivity, and pydefect 0.10.1 for the correction", "known_error": "Twenty-four acceptors' levels were 0.26 eV from measured ones on average, and mostly too deep; formation energies were 0.5 eV off for Schottky and Frenkel pairs, nearly all in halides, and a like calculation of neutral oxygen vacancies was 0.8 eV off."}, "notes": ["Only the nearest neighbours are listed, so longer bonds may be left out."], "caution": "Some of these results are doubtful; see the notes after them.", "structure": {"cell": {"a": 11.943, "b": 3.627, "c": 11.646, "beta": 91.08}, "sites": [["Ge", "4i", 0.101, 0, 0.1245], ["Si", "4i", 0.3911, 0, 0.296], ["Se", "4i", 0.1478, 0, 0.5868], ["Se", "4i", 0.312, 0, 0.1205], ["Se", "4i", 0.4155, 0, 0.7193]], "relaxed_in": "r²SCAN+rVV10", "starting_structure": "a calculated one from the Alexandria database"}, "values": {"host_band_gap_eV": 1.54, "stable_charges": [0, -1], "transition_levels": [{"charges": "0/-1", "above_valence_band_eV": 0.11, "below_conduction_band_eV": 1.43, "kind": "shallow acceptor"}], "formation_energy_with_fermi_level_at_valence_band_top_eV": {"0": 2.58, "-1": 2.69}, "formation_energy_with_fermi_level_in_mid_gap_eV": 1.92, "growth_for_these_energies": {"favours_the_defect": "most", "chemical_potentials_from_elements_at_0_K_eV": {"N": -1.84, "Se": -0.42}, "in_equilibrium_with": ["the phases into which the crystal would decompose, in its place", "solid GeSe from Alexandria", "solid SiSe₂ (structure by analogy)", "solid GeSe₂ from the Materials Project", "solid Si₃N₄ from the Materials Project"]}}, "ground_state": {"method": "r²SCAN+rVV10", "program": "our DFT code", "energy_above_hull_meV_per_atom": 63, "magnetic_order": "none"}, "notes_on_the_results": {"notes": ["Charges from +1 to −1 were calculated, in a supercell of 50 atoms whose images lie 10.9 Å apart. There, at one mean-value k-point, away from Γ, VASP relaxed eleven defect structures with PBEsol, and then, with r²SCAN+rVV10, the best at each charge that the defect held. A relaxation stops, often at its first step in the second functional, once it is predicted to gain under 4 meV more in the first or 8 meV in the second, and that gain is counted. One that runs out of steps may have up to 50 meV left. The size correction (after Kumagai and Oba) uses a static permittivity of 7.3 to 11.8 by axis. Of three sites it is on the one that is lowest at a charge of −1, by 0.08 and 0.53 eV in PBEsol. Its other charges were started only there, and on another site its levels may differ.", "Aligned by the mean electrostatic potential, HSE06's valence-band top lies 0.28 eV below r²SCAN+rVV10's, and its conduction-band bottom 0.21 eV above r²SCAN+rVV10's, whose gap is 1.05 eV with the supercell's settings. Unless it is said below, a deep level stays put while those edges move, so its depth changes by that edge's shift.", "The level (0/−1) is shallow: no deeper state of its hole was found by a search that began in PBEsol, and a hydrogen-like model with a calculated band mass of 0.82 free-electron masses binds it by roughly 0.11 eV.", "At a charge of −1, it has 2 Si at 1.66 Å, where Se had 2 Si at 2.32 Å, and lies 0.8 Å off the site.", "These energies put the crystal 63 meV per atom above its competing phases of other formulas, so it is taken as level with them, which narrows the chemical potentials' range or fixes them.", "N₂ is taken as no richer than at 1000 K and 1 bar, and all else is at 0 K. No growth is in equilibrium with so unstable a crystal. Its own atoms' chemical potentials are on average 0.06 eV higher than those that are used, and one element's may be many times that, which would shift the formation energies, but not the levels.", "The remaining notes are on the crystal's structure and ground state.", "At its size, the gap in r²SCAN+rVV10 is typically 20 to 40% too narrow, by our tests, and can be under half the real one."]}, "run_times": {"this_property": ["Our DFT code, r²SCAN single point, 2 runs (10 atoms): 9 s (48 k-points) and 18 s (160 k-points) on 4 vCPUs (Intel Xeon 6975P-C).", "Our DFT code, r²SCAN single point with band energies, 3 runs (10 atoms, 48 k-points): from 9 s (bands at 10 k-points) to 17 s (bands at 31 k-points) on 4 vCPUs (Intel Xeon), summing to 42 s.", "Our DFT code, HSE06 single point with band energies (10 atoms, 96 k-points, bands at 2 k-points): 35 min on 16 vCPUs (AMD EPYC).", "Our DFT code, r²SCAN single point with band energies (10 atoms, 96 k-points, bands at 4 k-points): 15 s on 4 vCPUs (AMD EPYC).", "Our DFT code, r²SCAN DFPT Γ-point phonons, permittivity and Born charges with their ground state (10 atoms, 96 k-points, 324-point k-mesh for the density and further k-points of its own for the field's response): 1.9 min on 16 vCPUs (AMD EPYC).", "pydefect, finite-size charge corrections, 10 runs: 2 to 4 s each on 4 vCPUs (AMD EPYC), summing to 23 s.", "Its runs, timed or not, include those on the perfect crystal, and any on an element, but not those behind its hull of competing phases."]}}